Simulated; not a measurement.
{"formula": "Ca2Ag3Sn4", "space_group": "Fmmm", "property": "Bader charges", "method": {"name": "r²SCAN, with Bader's analysis of the density", "program": "our DFT code", "known_error": "In our tests on over 100 crystals, our DFT code's and VASP's mean charges of an element differed by 0.01 e in the median, and by about 0.3 e at most, in perchlorates, where our DFT code's match a calculation with all the electrons."}, "notes": ["Sites are numbered by element in the order of the structure's list, and are given only where an element's atoms differ by 0.05 e or more.", "A Bader charge is not an oxidation state: in a salt it's usually smaller, and in an alloy it also counts how the atoms share the space.", "Our own script averages the atoms' charges, and gives any maximum of the density on a bond between two like atoms of a non-metal or metalloid to those atoms.", "Electrons between the atoms, as in an electride, count as an atom's unless the density has a maximum there.", "The values leave out spin–orbit coupling.", "The remaining notes are on the crystal's structure and ground state.", "r²SCAN puts grey tin, the reference for Sn, about 0.1 eV per atom too far below white tin, the metal (against the real difference in Mehl et al., arXiv:2010.07168). So a metal's formation energy can be about 0.1 eV too high for each Sn atom, as our fit to measured intermetallics also finds, with a wide scatter. That changes its energy above the hull only where elemental Sn is a competing phase."], "values": {"mean_charges_e": {"Ca": 1.38, "Ag": -0.5, "Sn": -0.31}, "charges_of_unlike_sites_e": {"Ag1": -0.54, "Ag2": -0.48}, "mean_basin_volumes_Å3": {"Ca": 15.6, "Ag": 23.6, "Sn": 29.1}}, "structure": {"cell": {"a": 5.841, "b": 10.625, "c": 14.074}, "sites": [["Ca", "8i", 0, 0, 0.3617], ["Ag", "4a", 0, 0, 0], ["Ag", "8e", 0.25, 0.25, 0], ["Sn", "16m", 0, 0.1633, 0.1627]], "relaxed_in": "r²SCAN", "starting_structure": "a calculated one from the Alexandria database"}, "ground_state": {"method": "r²SCAN", "program": "our DFT code", "energy_above_hull_meV_per_atom": 130, "magnetic_order": "none"}, "run_times": {"this_property": ["Our DFT code, r²SCAN single point with Bader charges (9 atoms, 480 k-points): 43 s on 4 vCPUs (Intel Xeon)."]}}